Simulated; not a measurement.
{"formula": "Ta6NiAl2", "space_group": "P-62m", "property": "orbital make-up of the electronic states", "method": {"name": "r²SCAN, with Löwdin's projections of the states", "program": "our DFT code", "known_error": "In our tests on 61 crystals, our DFT code and VASP agreed within 0.05 eV on a centre and 1 point on a share nine times in ten, but another choice of orbitals often changes a share by 10 to 60% of itself, and typically moves a centre by 0.1 eV, or by 0.3 for an early metal's d and 0.7 for a metal's p."}, "notes": ["Our DFT code projects the states on free atoms' orbitals, made orthogonal by Löwdin's method, and our own script averages over energy, so counts and shares are approximate.", "A shell's centre is the mean energy of the middle 80% of its filled states, over all its element's atoms, and its marks are the means around their 10% and 90% points. Its count includes its share of the bonds, so a formally empty shell has one too.", "Energies are from the Fermi level, and states are counted down to −12 eV, or −17 for Ta 5d and Al 3p. A shell may have gaps between its marks, so its centre is a mean and needn't be a level. Weight in a distant band can pull a mark far out, and the centre too.", "Densities of states are of both spins, and are converged to about 5%, except beside narrow peaks and in dips. Those at the Fermi level are averaged over about 0.1 eV, so beside a steep edge they take in its tail.", "The rest of the states lies in shells that aren't named, such as most elements' outer s, or in no orbital, as between the atoms. Most metals' empty p shells aren't projected on, so their neighbours' counts and shares take in part of that weight.", "These states are calculated without spin–orbit coupling, which would split Ta 5d."], "values": {"filled_shells": {"Ta 5d": {"electrons_per_atom": 4.0, "centre_eV": -2.13, "lower_mark_eV": -4.7, "upper_mark_eV": -0.6}, "Ni 3d": {"electrons_per_atom": 8.6, "centre_eV": -3.17, "lower_mark_eV": -4.1, "upper_mark_eV": -1.5}, "Al 3p": {"electrons_per_atom": 2.4, "centre_eV": -2.86, "lower_mark_eV": -6.0, "upper_mark_eV": -0.9}}, "states_at_the_fermi_level_per_eV_per_atom": 0.54, "mean_states_per_eV_per_atom_in_ranges_from_the_fermi_level": {"−1.5 to 0 eV": 0.94, "−0.3 to 0 eV": 0.56, "0 to 0.3 eV": 0.5, "0 to 1.5 eV": 0.69}, "shares_at_the_fermi_level_percent": {"Ta 5d": 79, "Ni 3d": 10, "Al 3p": 5, "the rest": 7}, "states_at_the_fermi_level_per_eV_per_atom_of_its_element": {"Ta 5d": 0.64, "Ni 3d": 0.48, "Al 3p": 0.11}}, "structure": {"cell": {"a": 7.151, "c": 3.395}, "sites": [["Ta", "3f", 0.4041, 0, 0], ["Ta", "3g", 0.7479, 0, 0.5], ["Ni", "1a", 0, 0, 0], ["Al", "2d", "1/3", "2/3", 0.5]], "relaxed_in": "r²SCAN", "starting_structure": "a calculated one from the Alexandria database"}, "ground_state": {"method": "r²SCAN", "program": "our DFT code", "energy_above_hull_meV_per_atom": 75, "magnetic_order": "none"}, "notes_on_the_results": {"notes": ["Within 1.5 eV of the Fermi level the density of states, per eV and atom and averaged over about 0.1 eV, is highest (1.59) at −1.05 eV. It stays above half of that from −1.78 to −0.63 eV, which reaches beyond those 1.5 eV. Within 1.5 eV of the Fermi level it is lowest (0.26) at +0.50 eV."]}, "run_times": {"this_property": ["Our DFT code, r²SCAN single point with density of states (9 atoms, 396 k-points, 2,299-point k-mesh for the density of states): 20 s on 16 vCPUs (AMD EPYC)."]}}